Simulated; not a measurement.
{"formula": "MnPt2Cu3", "space_group": "Fddd", "property": "relaxed structure and formation energy", "method": {"name": "r²SCAN", "program": "our DFT code", "known_error": "On magnetic metals in our tests, it missed measured formation enthalpies by 0.08 eV per atom and volumes by 2% on average. Its competing phases and elements may have used any of our builds. Put on one zero, their energies agreed within 0.13 meV per atom in nine of ten, but about one magnetic run in fifty ended in another state."}, "notes": ["A learned potential took the relaxation's first steps, and DFT finished it. No distortion of lower symmetry was looked for, except any that an order of spins or orbitals brings, so the crystal may be unstable against one.", "The values with spin–orbit coupling rest on a further run, with no atom moved and the spins started along c. All the others leave it out. In our tests on six compounds, our DFT code and VASP differed by 0.01 eV per atom on average in the coupling's effect on the formation energy.", "The hull is built from a list of measured and predicted phases of these elements, in the same method. Most of those were relaxed by a learned potential and then loosely by DFT, which in a few left the potential's cell as it was.", "In our tests the cohesive energies of 22 transition metals missed by 0.4 eV per atom on average, and a compound carries its elements' errors in proportion.", "The states at the Fermi level are averaged over about 0.1 eV.", "A label such as Cu1 counts that element's sites, in the structure's order.", "The formation energy is relative to antiferromagnetic δ-Mn (lower in r²SCAN than its usual form), fcc Pt and fcc Cu.", "Our list of phases has no other structure of this formula, so none was compared.", "r²SCAN can give a metal moments that are too large, or that the real one lacks, and can choose the wrong order."], "caution": "Some of these results are doubtful; see the notes after them.", "structure": {"origin_choice": 2, "cell": {"a": 5.287, "b": 7.663, "c": 15.791}, "sites": [["Mn", "8a", 0.125, 0.125, 0.125], ["Pt", "16g", 0.125, 0.125, 0.2978], ["Cu", "8b", 0.125, 0.125, 0.625], ["Cu", "16g", 0.125, 0.125, 0.4637]], "relaxed_in": "r²SCAN", "before_relaxation": {"source": "a calculated one from the Alexandria database", "space_group": "Fddd", "origin_choice": 2, "cell": {"a": 5.326, "b": 7.712, "c": 15.925}, "sites": [["Mn", "8a", 0.125, 0.125, 0.125], ["Pt", "16g", 0.125, 0.125, 0.2965], ["Cu", "8b", 0.125, 0.125, 0.625], ["Cu", "16g", 0.125, 0.125, 0.4625]]}}, "values": {"formation_energy_eV_per_atom": -0.288, "energy_above_hull_meV_per_atom": 72, "cohesive_energy_eV_per_atom": 4.67, "band_gap_eV": 0.0, "states_at_fermi_level_per_eV_per_atom": 0.33, "unenhanced_sommerfeld_coefficient_mJ_per_K2_per_mol_of_atoms": 0.77, "density_g_per_cm3": 13.2, "volume_Å3_per_atom": 13.33, "magnetic_order": "antiferromagnetic", "kind_of_order_is_decided_in_this_method": true, "net_moment_μB_per_formula_unit": 0.0, "formation_energy_with_spin_orbit_eV_per_atom": -0.273, "band_gap_with_spin_orbit_eV": 0.0, "states_at_fermi_level_with_spin_orbit_per_eV_per_atom": 0.35, "dimensions_of_bonding": 3, "is_polar": false, "nearest_neighbours_Å": {"Cu–Cu": 2.55, "Pt–Cu": 2.62, "Mn–Pt": 2.63}, "neighbours": {"Mn": "6 Pt (4 at 2.63 and 2 at 2.73 Å) and 6 Cu (2 at 2.64 and 4 at 2.72 Å) [cuboctahedron]", "Pt": "7 Cu at 2.62 to 2.68 Å, 3 Mn (2 at 2.63 and 1 at 2.73 Å) and 2 Pt at 2.77 Å [cuboctahedron]", "Cu1": "6 Cu (2 at 2.55 and 4 at 2.72 Å), 4 Pt at 2.63 Å and 2 Mn at 2.64 Å [cuboctahedron]", "Cu2": "5 Cu (1 at 2.55, 2 at 2.59 and 2 at 2.72 Å), 5 Pt (1 at 2.62, 2 at 2.65 and 2 at 2.68 Å) and 2 Mn at 2.72 Å [cuboctahedron]"}, "lowest_mixture_of_other_formulas": [{"formula": "PtCu3", "space_group": "P4/mmm", "share_of_atoms": 0.667, "formation_energy_eV_per_atom": -0.16, "structure_is_by_analogy": true}, {"formula": "MnPt", "space_group": "P4/mmm", "share_of_atoms": 0.333, "formation_energy_eV_per_atom": -0.76, "structure_is_from": "the Materials Project"}], "energy_above_that_mixture_meV_per_atom": 72}, "notes_on_the_results": {"notes": ["In its magnetic order, a distortion strains the crystal by up to 0.3%, which is averaged out in the structure that is given."]}, "run_times": {"relaxation_and_ground_state": ["The learned potential PET-OMat, first guess at the structure, which DFT may not use (12 atoms): 9 s on 4 vCPUs (AMD EPYC).", "Our DFT code, r²SCAN single point (12 atoms, 75 k-points, spin-polarised): 22 s on 4 vCPUs (Intel Xeon).", "Our DFT code, r²SCAN single point, 10 runs (spin-polarised): from 11 s (12 atoms, 288 k-points, light settings) to 93 s (24 atoms, 192 k-points, light settings) on 16 vCPUs, summing to 7.1 min.", "Our DFT code, r²SCAN relaxation, 4 runs (spin-polarised): from 27 s (12 atoms, 256 k-points, 6 steps) to 76 s (24 atoms, 280 k-points, 4 steps) on 16 vCPUs (Intel Xeon), summing to 3.2 min.", "Our DFT code, r²SCAN single point with band energies (24 atoms, 280 k-points, bands at 220 k-points, spin-polarised): 2.5 min on 16 vCPUs (Intel Xeon).", "Our DFT code, r²SCAN single point with density of states (24 atoms, 60 k-points, 480-point k-mesh for the density of states, spin-polarised): 99 s on 16 vCPUs (Intel Xeon).", "Our DFT code, r²SCAN+SOC single point with density of states (24 atoms, 60 k-points, 480-point k-mesh for the density of states): 4.8 min on 16 vCPUs (Intel Xeon).", "Together these used 5.2 vCPU-hours."]}}